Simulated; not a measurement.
{"formula": "CuInMo2O8", "space_group": "C2/c", "property": "band gap under pressure", "method": {"name": "r²SCAN, from cells of slightly less and more volume with the shape and atoms relaxed, at 0 K", "program": "dft", "known_error": "In our tests of r²SCAN on nine mostly stiff crystals without moments, the gap's dE/d ln V was on average 1.0 eV from the measured one and its dE/dP 7 meV per GPa, though a soft crystal's error per GPa can be many times that."}, "notes": ["The remaining notes are on the crystal's structure and ground state.", "r²SCAN puts Cu's and Ag's filled d levels too high, so such a compound's gap is typically 0.8 to 1.5 eV too narrow, and can close."], "caution": "Some of these results are doubtful; see the notes after them.", "values": {"gap_slope_with_pressure_meV_per_GPa": null, "gap_slope_with_log_volume_eV": null, "least_direct_gap_slope_with_log_volume_eV": null, "hydrostatic_bulk_modulus_GPa": 129}, "structure": {"cell": {"a": 9.552, "b": 11.612, "c": 4.94, "beta": 91.05}, "sites": [["Cu", "4e", 0, 0.1559, 0.25], ["In", "4e", 0, 0.6571, 0.25], ["Mo", "8f", 0.2398, 0.0915, 0.7515], ["O", "8f", 0.1175, 0.1883, 0.5927], ["O", "8f", 0.1299, 0.3152, 0.1018], ["O", "8f", 0.1456, 0.4489, 0.5556], ["O", "8f", 0.1397, 0.0518, 0.0567]], "relaxed_in": "r²SCAN", "starting_structure": "a measured one from the Crystallography Open Database"}, "ground_state": {"method": "r²SCAN", "program": "dft", "energy_above_hull_meV_per_atom": 0, "band_gap_eV": 0.54, "magnetic_order": "none"}, "notes_on_the_results": {"notes": ["With 2% less and more volume (steps of 0.02 in ln V), and the shape and atoms relaxed, the pressure changes by +2.76 and −2.40 GPa, which is a bulk modulus of 129 GPa. Each 1% of volume changes a by 0.32%, b by 0.54% and c by 0.14%, and the angles too.", "The r²SCAN gap changes by −1 meV when squeezed and by +16 meV when stretched. Those make no single slope. The squeezed side alone gives a dE/d ln V of 0.04 eV and the stretched side 0.79, and neither counts as a result.", "The least direct gap changes by +9 meV when squeezed and by +3 meV when stretched. Those make no single slope. The squeezed side alone gives a dE/d ln V of −0.47 eV and the stretched side 0.13, and neither counts as a result."]}, "run_times": {"this_property": ["r²SCAN relaxation in a fixed cell, 7 runs (24 atoms, 144 k-points): from 18 s (2 steps) to 66 s (6 steps) on 16 vCPUs (AMD EPYC), summing to 5.0 min.", "r²SCAN single point with band energies, 3 runs (24 atoms, bands at 56 k-points): from 11 s (80 k-points) to 18 s (96 k-points) on 16 vCPUs (AMD EPYC), summing to 45 s.", "Together these used 92 vCPU-minutes."]}}